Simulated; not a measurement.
{"formula": "LiLaP4O12", "space_group": "C2/c", "property": "large polarons", "method": {"name": "r²SCAN, by Fröhlich's model and Feynman's solution of it, from the band masses, the Born charges and the vibrations at Γ", "program": "dft", "known_error": "In our tests on six simple semiconductors and halides, the electrons' coupling lay within 20% of the value that follows from measurements in five (listed by Devreese, arXiv:cond-mat/0004497) and was half of it in CuCl (whose measured phonon we took from memory), and holes, edges of d or f bands and compounds of Pb, Bi or Po weren't tested."}, "notes": ["Masses are in electron masses, at the polar phonons' energy from each band edge, and α is the Fröhlich coupling. The model leaves out short-range forces, which can trap a carrier whatever its α.", "Here k is in the reciprocal vectors of the cell that is given.", "The remaining notes are on the crystal's structure and ground state.", "The gap in r²SCAN is typically 20 to 30% too narrow, by our tests."], "caution": "Some of these results are doubtful; see the notes after them.", "values": {"electron_frohlich_coupling": null, "electron_polaron_binding_meV": null, "electron_polaron_mass_m_e": null, "hole_frohlich_coupling": null, "hole_polaron_binding_meV": null, "hole_polaron_mass_m_e": null, "mean_longitudinal_polar_phonon_meV": 66}, "structure": {"cell": {"a": 16.601, "b": 7.11, "c": 9.929, "beta": 126.52}, "sites": [["Li", "4e", 0, 0.1987, 0.25], ["La", "4e", 0, 0.6968, 0.25], ["P", "8f", 0.1389, 0.0618, 0.1658], ["P", "8f", 0.15, 0.3353, 0.5965], ["O", "8f", 0.0657, 0.0089, 0.2012], ["O", "8f", 0.076, 0.3926, 0.4177], ["O", "8f", 0.115, 0.2237, 0.0529], ["O", "8f", 0.1312, 0.3834, 0.7211], ["O", "8f", 0.1622, 0.1121, 0.5927], ["O", "8f", 0.2431, 0.093, 0.346]], "relaxed_in": "r²SCAN", "starting_structure": "a measured one from the Crystallography Open Database"}, "ground_state": {"method": "r²SCAN", "program": "dft", "energy_above_hull_meV_per_atom": 0, "magnetic_order": "none"}, "notes_on_the_results": {"notes": ["ε∞ is 2.60 and ε₀ is 6.27, and 1/ε∞ − 1/ε₀, as a mean over directions, is 0.225. The longitudinal polar modes that screen most lie between 22 and 160 meV. One mean stands for them only roughly.", "Electrons, at the zone-boundary point k = (0.5, 0.5, 0): their bands are flat in some direction, so they have no mass, and the model doesn't apply.", "Holes, at a point near k = (0.08, 0.03, −0.31): the conductivity mass is 4.9, and α uses ⟨√m⟩² = 23. Summed over the polar modes, α is 16.40, and with a mean phonon of 66 meV the length √(ħ/2mω) is 1.6 Å. The polaron is bound by 2080 meV, and its mass is 770. With the band's anisotropy, the coupling is taken to add to the polaron's mass as α = 10.69 would in a round band. By direction and band, the masses run from about 14 to 61 or more, so one mass stands for them only roughly. The polaron's binding and mass are unsure, since so strongly coupled a carrier may well trap itself and hop, which a large polaron's model doesn't describe. None of these numbers for the holes counts as a value, since in some directions their band turns back short of the energy at which its mass is fitted, which can make the conductivity mass several times too light."]}, "run_times": {"this_property": ["r²SCAN DFPT Γ-point phonons, permittivity and Born charges with their ground state (36 atoms, 24 k-points, further k-points of its own for the field's response): 1.7 min on 16 vCPUs (Intel Xeon).", "r²SCAN single point with band energies, 3 runs (36 atoms, 24 k-points): from 8 s (bands at 6 k-points) to 91 s (bands at 393 k-points) on 16 vCPUs (Intel Xeon), summing to 2.2 min.", "r²SCAN single point with band energies (36 atoms, 24 k-points, bands at 1 k-point): 15 s on 4 vCPUs (AMD EPYC).", "Together these used 65 vCPU-minutes."]}}